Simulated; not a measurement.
{"formula": "Na3LiWO5", "space_group": "P-1", "property": "band gap under pressure", "method": {"name": "r²SCAN, from cells of slightly less and more volume with the shape and atoms relaxed, at 0 K", "program": "dft", "known_error": "In our tests of r²SCAN on nine mostly stiff crystals without moments, the gap's dE/d ln V was on average 1.0 eV from the measured one and its dE/dP 7 meV per GPa, though a soft crystal's error per GPa can be many times that."}, "notes": ["The slopes leave out spin–orbit coupling, which can change them.", "The remaining notes are on the crystal's structure and ground state.", "In a wide-gap oxide of Ti, V, Nb, Ta, Mo or W, the gap in r²SCAN is typically 0 to 15% below the measured edge of absorption, by our tests."], "values": {"gap_slope_with_pressure_meV_per_GPa": 17.5, "gap_slope_with_log_volume_eV": -1.07, "least_direct_gap_slope_with_log_volume_eV": -1.07, "hydrostatic_bulk_modulus_GPa": 61.3}, "structure": {"cell": {"a": 5.612, "b": 5.996, "c": 7.48, "alpha": 76.5, "beta": 71.82, "gamma": 73.55}, "sites": [["Na", "2i", 0.019, 0.2466, 0.4896], ["Na", "2i", 0.174, 0.0541, 0.1143], ["Na", "2i", 0.2009, 0.5477, 0.0995], ["Li", "2i", 0.3901, 0.8574, 0.6556], ["W", "2i", 0.4007, 0.3392, 0.7077], ["O", "2i", 0.1472, 0.1676, 0.772], ["O", "2i", 0.1518, 0.6201, 0.7749], ["O", "2i", 0.3455, 0.9202, 0.3931], ["O", "2i", 0.3492, 0.4496, 0.4236], ["O", "2i", 0.4879, 0.2686, 0.9325]], "relaxed_in": "r²SCAN", "starting_structure": "a calculated one from the Materials Project"}, "ground_state": {"method": "r²SCAN", "program": "dft", "energy_above_hull_meV_per_atom": 0, "band_gap_eV": 3.95, "band_gap_with_spin_orbit_eV": 3.85, "magnetic_order": "none"}, "notes_on_the_results": {"notes": ["With 2% less and more volume (steps of 0.02 in ln V), and the shape and atoms relaxed, the pressure changes by +1.32 and −1.14 GPa, which is a bulk modulus of 61.3 GPa. Each 1% of volume changes a by 0.23%, b by 0.17% and c by 0.70%, and the angles too.", "The r²SCAN gap changes by +23 meV when squeezed and by −20 meV when stretched, so dE/d ln V is −1.07 eV and dE/dP is 17.5 meV per GPa.", "The gap stays direct, so the least direct gap has nearly the same slope."]}, "run_times": {"this_property": ["r²SCAN relaxation in a fixed cell, 9 runs (20 atoms, 196 k-points): from 31 s (4 steps) to 62 s (7 steps) on 16 vCPUs (AMD EPYC), summing to 6.5 min.", "r²SCAN single point with band energies, 3 runs (20 atoms, 48 k-points): from 7 s to 13 s (both of those: bands at 70 k-points) on 16 vCPUs (AMD EPYC), summing to 31 s.", "Together these used 1.9 vCPU-hours."]}}